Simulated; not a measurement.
{"formula": "CrCl3", "space_group": "C2/m", "property": "the band gap in LAK, TASK, mTASK or HLE17, semilocal stand-ins for a hybrid", "method": {"name": "a meta-GGA made for gaps, starting from the crystal as relaxed in r²SCAN+U+rVV10 (U = 1 eV on Cr)", "program": "VASP 6.6.1", "settings": {"functional": "mTASK"}, "run_in": "mTASK", "in_general": "Each meta-GGA is self-consistent on the ground state's structure and magnetic order, without spin–orbit coupling. Against measured gaps, our mean signed errors for s–p semiconductors and for insulators over 4.5 eV were: TASK +0.1 and −0.5 eV, mTASK +0.4 and +0.5, LAK −0.2 and −2.4, HLE17 −0.3 and −1.7, and r²SCAN −0.6 and −2.5. All were low for oxides with empty d shells, and TASK averaged −0.7 in oxides and fluorides. VASP gives the levels, and our own scripts find the band edges. Any check in GPAW calls Libxc through a wrapper of our own for LAK and HLE17, and makes some of its PAW files afresh.", "caveats": ["An early structure has it in P3₂12. This is the accepted one at room temperature, in C2/m."]}, "values": {"band_gap_in_mTASK_in_eV": 2.57, "excess_of_the_least_direct_gap_over_the_band_gap_in_mTASK_in_eV": 0.08}, "structure": {"cell": {"a": 5.976, "b": 10.345, "c": 6.086, "beta": 108.55}, "sites": [["Cr", "4g", 0, 0.1666, 0], ["Cl", "4i", 0.2211, 0, 0.2331], ["Cl", "8j", 0.251, 0.3236, 0.2307]], "relaxed_in": "r²SCAN+U+rVV10 (U = 1 eV on Cr)", "starting_structure": "a calculated one from the Materials Project"}, "notes_on_the_results": {"notes": ["Band gap in mTASK, by VASP, on the structure and in the magnetic order that r²SCAN+U+rVV10 gave: 2.57 eV, indirect, from the zone-boundary point k = (0, 1, 0) to a point near k = (0.14, 1, 0.36). Both edges belong to the majority spin. The least direct gap within one spin is 2.66 eV, at the zone-boundary point k = (0, 1, 0). Here k is in the reciprocal axes of the conventional cell.", "Band gap in r²SCAN+U+rVV10 itself, by our DFT code in the ground state: 2.58 eV, indirect, from the zone-boundary point k = (0, 1, 0) to a point near k = (0.14, 1, 0.36).", "Moments within atomic spheres in mTASK: Cr 2.94 μB (r²SCAN+U+rVV10 has 2.74)."]}, "run_times": {"this_calculation": ["VASP, mTASK ground state and band-edge search, including its r²SCAN start (8 atoms, 60 k-points, spin-polarised): 12 min on 16 vCPUs (AMD EPYC)."]}}